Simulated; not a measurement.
{"material": "amorphous Ti₅₆Nb₄₄ oxide", "nominal_atomic_percent": {"Nb": 13.66, "O": 68.94, "Ti": 17.39}, "how_its_cells_were_made": "The learned potential PET-MAD-S 1.6 cooled 6 melts of about 102 atoms (starting temperature 3300 to 3800 K) at 73 to 84 K/ps, with its pressure corrected to DFT's, to 45% of their starting temperature, and then to 300 K in a few ps. VASP, in r²SCAN+rVV10 without spin, then relaxed each glass's atoms and volume at 0 K. Springs kept the hot anions from pairing. So fast a quench leaves more disorder than a real glass has, and the composition may really crystallise or unmix.", "cell": "Number 4 of 6. One cell's values scatter about the glass's.", "atoms_in_the_cell": {"Nb": 14, "O": 71, "Ti": 18}, "structure": {"method": "A learned potential's quench, last relaxed in r²SCAN+rVV10 by our DFT code.", "cubic_cell_side_angstrom": 11.012, "positions_angstrom": {"Nb": [[5.71, 9.12, 5.47], [6.58, 4.76, 6.98], [6.46, 3.71, 3.31], [4.46, 10.91, 8.86], [0.49, 6.84, 1.59], [6.0, 3.88, 10.48], [10.0, 10.17, 1.83], [2.61, 4.02, 0.43], [10.07, 3.81, 4.07], [1.97, 1.96, 8.47], [3.11, 7.66, 10.13], [9.79, 8.57, 9.74], [1.0, 6.19, 4.68], [8.33, 2.47, 1.05]], "O": [[6.56, 9.13, 1.38], [7.25, 9.63, 6.47], [0.42, 2.02, 7.4], [0.03, 8.6, 2.15], [0.58, 8.99, 10.22], [2.7, 5.11, 4.31], [6.07, 2.49, 6.51], [3.11, 9.41, 9.1], [9.15, 9.37, 0.42], [7.35, 4.12, 4.94], [10.25, 8.18, 7.93], [2.88, 5.52, 9.9], [4.7, 0.0, 2.22], [0.85, 4.84, 0.67], [4.64, 9.71, 7.24], [0.74, 0.38, 9.11], [4.82, 4.94, 6.18], [8.23, 3.82, 7.23], [0.7, 0.14, 0.98], [2.53, 3.82, 7.77], [10.61, 4.99, 5.4], [9.2, 10.33, 9.02], [2.3, 2.52, 1.52], [6.92, 1.82, 2.3], [1.78, 9.39, 6.74], [6.86, 6.45, 7.64], [10.84, 5.69, 3.06], [8.93, 9.92, 3.36], [1.97, 7.04, 3.16], [5.17, 10.71, 10.58], [10.45, 2.71, 1.09], [10.18, 10.48, 5.96], [7.73, 6.75, 1.97], [8.89, 0.76, 1.1], [5.29, 5.13, 3.44], [10.65, 0.68, 3.2], [6.52, 5.8, 10.44], [5.29, 2.35, 4.02], [6.12, 0.6, 8.31], [1.47, 3.05, 9.98], [4.04, 8.02, 5.58], [8.95, 4.47, 0.08], [5.87, 4.11, 8.6], [2.95, 9.4, 0.5], [0.6, 3.08, 3.51], [4.46, 7.26, 8.42], [1.99, 7.33, 8.47], [0.05, 5.13, 9.04], [4.89, 0.07, 5.08], [10.11, 6.9, 0.29], [7.21, 2.43, 10.48], [3.11, 2.67, 5.44], [2.96, 0.83, 9.88], [4.75, 7.69, 2.55], [7.62, 0.92, 4.75], [8.53, 1.08, 7.41], [1.98, 7.16, 0.57], [3.6, 1.25, 7.55], [6.52, 7.59, 4.71], [3.5, 5.22, 1.55], [9.85, 2.42, 9.61], [8.23, 7.38, 9.86], [4.87, 7.82, 10.76], [0.19, 7.79, 5.14], [6.36, 9.75, 3.75], [1.86, 5.87, 6.47], [9.6, 2.31, 5.13], [6.59, 9.1, 8.99], [8.61, 3.64, 2.77], [6.6, 4.09, 1.33], [4.28, 3.26, 10.7]], "Ti": [[10.13, 1.12, 8.46], [3.29, 8.38, 7.22], [0.66, 1.83, 2.03], [10.64, 3.98, 10.39], [8.23, 6.2, 0.33], [6.57, 7.98, 2.81], [4.58, 1.69, 5.84], [6.15, 7.35, 9.21], [7.92, 2.32, 6.19], [7.49, 10.43, 8.07], [1.72, 5.48, 8.42], [1.71, 10.43, 10.58], [3.14, 4.39, 5.99], [4.87, 9.64, 0.99], [0.08, 9.0, 6.51], [5.92, 0.58, 3.38], [9.36, 0.29, 4.55], [3.76, 6.2, 3.04]]}}, "density": {"method": "The volume that VASP's r²SCAN+rVV10 gave after the learned potential's quench.", "known_error": "It was 4% from the measured density (root mean square) in 45 oxide glasses and dense films.", "g_per_cm3": 4.1}, "thermal_conductivity": {"method": "Calculated by the harmonic theory of Allen and Feldman, in r²SCAN+rVV10 without spin, by our plane-wave PAW DFT code. That relaxed the cell's atoms again at its volume, to 0.003 eV/Å, and found its force constants by perturbation theory, at 500 eV and Γ. They were interpolated to 4×4×4 wavevectors, with the long-ranged forces of the Born charges. A mode's diffusivity sums its couplings to the others by the heat flux, and we gave that sum's delta function a Gaussian's standard deviation of 1.2 meV, which is four spacings of the lower half of the modes. The modes have Bose–Einstein statistics, and the structure is frozen at every temperature. Anharmonicity, the long free paths of sound waves, any electrons' heat and a film's interfaces are left out.", "known_error": "It usually reads low, and it failed its check on films. For about 55 bulk oxide glasses at room temperature, it gave a median 0.8 of the measured value, and 0.65 to 1.1 for eight in ten. About a quarter of those were measured as diffusivities, which we multiplied by our own heat capacities. For 19 oxide and nitride films the median was 0.8 too, but that range was 0.5 to 1.6, and it predicted the changes between one laboratory's films no better than assuming none. In–Zn and In–Ga–Zn oxides read 0.45 to 0.75, and no oxide of Hf or Zr could be checked. Other temperatures are nearly unchecked, and the cold values can be much lower still, as Si₃N₄'s was at 100 K.", "at_300_k_w_per_m_k": 0.884, "along_x_y_and_z_at_300_k_w_per_m_k": [0.866, 0.866, 0.921], "by_temperature_w_per_m_k": {"100 K": 0.405, "150 K": 0.585, "200 K": 0.717, "250 K": 0.814, "300 K": 0.884, "400 K": 0.975, "500 K": 1.03, "600 K": 1.06}}, "dielectric_response": {"method": "Perturbation theory in r²SCAN+rVV10 by our DFT code, on a shifted 2×2×2 mesh, with the ions' part from the harmonic modes at Γ. One soft mode can dominate that part in a cell.", "known_error": "These weren't themselves checked against measurements. In 356 oxide cells both constants were a median 2% above those of a method in VASP, whose static constant erred by about 25% against measured oxides. That one was 1.6 to 1.8 times too high for five of nine films with much La or Zr, and only 0.4 to 0.6 of the four highest measured constants, those of Nb₂O₅, SrTa₂O₆, LaLuO₃ and a bismuth borate.", "electronic_dielectric_constant": 5.0, "static_dielectric_constant": 25.7, "mean_born_charges_e": {"Nb": 6.34, "O": -2.58, "Ti": 5.27}}, "run_times": ["r²SCAN+rVV10 relaxation, perturbation theory with a field and Allen–Feldman sums in our DFT code (103 atoms): 700 s on 16 vCPUs (AMD EPYC)."]}